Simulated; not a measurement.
{"formula": "NaZnInCl4", "space_group": "P2_1/m", "property": "orbital make-up of the electronic states", "method": {"name": "r²SCAN+rVV10, with Löwdin's projections of the states", "program": "our DFT code", "known_error": "In our tests on 61 crystals, our DFT code and VASP agreed within 0.05 eV on a centre and 1 point on a share nine times in ten, but another choice of orbitals often changes a share by 10 to 60% of itself, and typically moves a centre by 0.1 eV, or by 0.3 for an early metal's d and 0.7 for a metal's p."}, "notes": ["Our DFT code projects the states on free atoms' orbitals, made orthogonal by Löwdin's method, and our own script averages over energy, so counts and shares are approximate.", "A shell's centre is the mean energy of the middle 80% of its filled states, over all its element's atoms, and its marks are the means around their 10% and 90% points. Its count includes its share of the bonds, so a formally empty shell has one too.", "In our tests against measurement (in arXiv:1505.05245 and arXiv:2007.11150), r²SCAN put the d states of Zn and Cd 1.6 to 3.2 eV too high.", "Energies are from the valence-band top, and states are counted down to −17 eV. A shell may have gaps between its marks, so its centre is a mean and needn't be a level. Weight in a distant band can pull a mark far out, and the centre too.", "The shares of the highest filled and the lowest empty state are means over any states that are degenerate with them. Those within 0.3 eV can differ, since a flatter band nearby can outweigh that state.", "The rest of the states lies in shells that aren't named, such as most elements' outer s, or in no orbital, as between the atoms. Most metals' empty p shells aren't projected on, so their neighbours' counts and shares take in part of that weight.", "These states are calculated without spin–orbit coupling, which would split In 5p.", "The remaining notes are on the crystal's structure and ground state.", "The gap of a halide in r²SCAN+rVV10 is typically 25 to 35% too narrow, by our tests."], "values": {"filled_shells": {"Zn 3d": {"electrons_per_atom": 10.0, "centre_eV": -5.96, "lower_mark_eV": -6.1, "upper_mark_eV": -4.5}, "In 5s": {"electrons_per_atom": 1.9, "centre_eV": -1.76, "lower_mark_eV": -4.4, "upper_mark_eV": -0.2}, "In 5p": {"electrons_per_atom": 0.7, "centre_eV": null, "lower_mark_eV": null, "upper_mark_eV": -2.0}, "Cl 3p": {"electrons_per_atom": 5.6, "centre_eV": -2.42, "lower_mark_eV": -4.5, "upper_mark_eV": -1.4}}, "shares_within_0.3_eV_of_the_valence_band_top_percent": {"In 5s": 51, "Cl 3p": 46, "Zn 3d": 1, "In 5p": 1, "the rest": 2}, "shares_within_0.3_eV_of_the_conduction_band_bottom_percent": {"In 5p": 71, "Cl 3p": 9, "the rest": 20}, "shares_of_the_highest_filled_state_percent": {"Cl 3p": 50, "In 5s": 47, "Zn 3d": 1, "In 5p": 1, "the rest": 1}, "shares_of_the_lowest_empty_state_percent": {"In 5p": 76, "Cl 3p": 9, "the rest": 15}}, "structure": {"cell": {"a": 6.573, "b": 6.857, "c": 8.42, "beta": 108.07}, "sites": [["Na", "2e", 0.2227, 0.25, 0.0588], ["Zn", "2e", 0.7733, 0.25, 0.1796], ["In", "2e", 0.2468, 0.25, 0.5695], ["Cl", "2e", 0.5497, 0.25, 0.9153], ["Cl", "2e", 0.5835, 0.25, 0.3605], ["Cl", "4f", -0.0029, 0.4948, 0.7794]], "relaxed_in": "r²SCAN+rVV10", "starting_structure": "a calculated one from the Alexandria database"}, "ground_state": {"method": "r²SCAN+rVV10", "program": "our DFT code", "energy_above_hull_meV_per_atom": 26, "magnetic_order": "none"}, "notes_on_the_results": {"notes": ["Part of In 5p lies far down, among the s bands, which pull its lower mark down to −14.9 eV, and can pull its centre too, which comes out at −5.41 eV, so neither is given as a value."]}, "run_times": {"this_property": ["Our DFT code, r²SCAN+rVV10 single point with density of states (14 atoms, 48 k-points, 504-point k-mesh for the density of states): 52 s on 16 vCPUs (Intel Xeon)."]}}